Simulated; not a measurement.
{"formula": "Ni2Sc2O7", "space_group": "Fd-3m", "property": "point defect", "of": {"defect": "interstitial Ni"}, "method": {"name": "HSE06 supercell at one k-point, with the atoms held where r²SCAN left them after a search in PBEsol, and corrected for its size", "program": "VASP 6.6.1, with our DFT code for the band gap and the permittivities, and pydefect 0.10.1 for the correction"}, "notes": ["Where Ni has a partly filled d or f shell, its levels are less sure, since its structures and spins come from semilocal functionals, and a hybrid too can misplace such a shell.", "Only its likeliest places were calculated, so a lower one may have been missed. Only the nearest neighbours are listed, so longer bonds may be left out. The host's Ni may turn high-spin beside a defect, which wasn't sought, so lower states may have been missed."], "caution": "Some of these results are doubtful; see the notes after them.", "structure": {"origin_choice": 2, "cell": {"a": 9.449}, "sites": [["Ni", "16c", 0, 0, 0], ["Sc", "16d", 0.5, 0.5, 0.5], ["O", "8b", 0.375, 0.375, 0.375], ["O", "48f", 0.335, 0.125, 0.125]], "relaxed_in": "r²SCAN", "starting_structure": "a guess, made by putting other elements into another crystal's structure, and relaxing or resizing it with learned potentials"}, "values": {"host_band_gap_eV": 2.0, "stable_charges": null, "transition_levels": [{"charges": "+3/+2", "above_valence_band_eV": 0.35, "below_conduction_band_eV": 1.66}, {"charges": "+2/+1", "above_valence_band_eV": null, "below_conduction_band_eV": null}, {"charges": "+1/0", "above_valence_band_eV": null, "below_conduction_band_eV": null}]}, "ground_state": {"method": "r²SCAN", "program": "our DFT code", "energy_above_hull_meV_per_atom": 0, "magnetic_order": "none"}, "notes_on_the_results": {"notes": ["Charges from +4 to +2 were calculated, in a supercell of 88 atoms whose images lie 9.4 Å apart. There, at one mean-value k-point, away from Γ, VASP relaxed 19 defect structures with PBEsol, and then, with r²SCAN, the best at each charge that the defect held. A relaxation stops, often at its first step in the second functional, once it is predicted to gain under 4 meV more in the first or 8 meV in the second, and that gain is counted. One that runs out of steps may have up to 50 meV left. The size correction (after Kumagai and Oba) uses a static permittivity of 22.", "VASP then ran HSE06 on three of the defect's structures and on the perfect cell, with the atoms held. Those are the states that were stable in r²SCAN or might become so, with any other spin that lay lowest in PBEsol but that neither of the two could hold, and the hybrid hasn't tested any other charge. The valence-band top is the perfect cell's highest level, moved by r²SCAN's step from its k-point to the true top, and the gap of 2.0 eV is HSE06's by our DFT code.", "As the Fermi level rises through the gap, the defect's charge seems to go from +3 to +2, then +1, then 0. (+3/+2) lies 0.35 eV above the valence-band top and 1.66 eV below the conduction-band bottom. (+2/+1) isn't settled: at a charge of +1, a further electron may well be held like the one before it, but this method can't show by how much. (+1/0) isn't settled: at a charge of +1, a further electron may well be held like the one before it, but this method can't show by how much. It isn't known whether the defect can turn negative.", "Counting from the valence-band top, the study from r²SCAN's energies, in the same gap, has (+4/+3) at 0.33 eV; (+3/+2) at 0.67 eV; (+2/+1) not settled; (+1/0) not settled. Not all of that study's levels are settled.", "At a charge of +3, with three unpaired electrons and 58% of the atoms' spin on one Ni, it has 7 O at 1.90 to 2.21 Å. At a charge of +2, with two unpaired electrons and 72% of the atoms' spin on one Ni, it has 6 O at 1.90 to 2.08 Å.", "In r²SCAN another spin lay about as low at a charge of +3. The hybrid may not have been run with that spin, so such a charge may be more stable than it seems here.", "The remaining notes are on the crystal's structure and ground state.", "At its size, the gap in r²SCAN is typically 20 to 40% too narrow, by our tests, and can be under half the real one."], "on_the_method": {"known_error": "This sort of defect wasn't checked systematically, but donors' levels deeper than 0.1 eV were 0.3 eV from measured ones on average, and anion vacancies' 0.5 eV."}}, "run_times": {"this_property": ["Our DFT code, r²SCAN single point (22 atoms, 4×4×4 k-mesh): 8 s on 4 vCPUs (Intel Xeon).", "Our DFT code, HSE06 single point (22 atoms, 4×4×4 k-mesh): 49 s on 16 vCPUs (Intel Xeon).", "Our DFT code, r²SCAN single point with band energies (22 atoms, 5×5×5 k-mesh, bands at 4 k-points): 10 s on 4 vCPUs (Intel Xeon).", "Our DFT code, r²SCAN DFPT Γ-point phonons, permittivity and Born charges with their ground state (22 atoms, 5×5×5 k-mesh, further k-points of its own for the field's response): 97 s on 16 vCPUs (Intel Xeon).", "pydefect, finite-size charge corrections, 26 runs: 2 to 3 s each on 4 vCPUs, summing to 57 s.", "Its runs, timed or not, include those on the perfect crystal, and the semilocal search for the defect's structures."]}}